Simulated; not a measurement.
{"material": "amorphous Ti₀.₆B₀.₄O₁.₃₁N₀.₃₃ on GaN", "family": "amorphous insulators on GaN and silicon carbide", "design": {"channel": "GaN", "host": "Ti", "guest": "B", "share": 0.4, "nitrogen": 0.2}, "what": "one cell of amorphous Ti₀.₆B₀.₄O₁.₃₁N₀.₃₃", "formula": "Ti27B18N14O60", "method": "Quenched from the melt with the learned potential PET-MAD, which also gave the vibrations, and relaxed with its cell in r²SCAN (our DFT code). The gap with vibrations is from one snapshot, so its difference from the gap at rest is noisy. A gap is at Γ. It passes over one filled level for every 20 anions, and up to as many empty ones that are spread over fewer than ten atoms. The optical permittivity is from r²SCAN in VASP.", "check_against_measurements": {"summary": "Barriers for holes were compared with 18 photoemission values from three groups, mostly of simple oxides on GaN. A change of insulator within one group's values was 0.63 eV off, against 1.03 eV for predicting no change, but among the metal oxides alone it was hardly better than predicting no change. Barriers for electrons failed the same check (1.6 eV off, no better than no change), and oxynitrides, the interface's own dipole and the other properties are unchecked.", "properties": {"barrier for holes": {"bar": "missed, with an error in a change of 0.63 eV, where 0.5 was allowed and predicting no change gives 1.03", "least_change_taken_as_resolved": "0.65 eV"}}, "failed": {"barrier for electrons": "an error in a change of 1.63 eV, against a bar of 0.50 and 1.60 for predicting no change"}}, "known_limit": "Against 12 measured cases on GaN and SiC, ten of this method's conduction edges were within about 0.8 eV, as often high as low. MgO's was about 3 eV too low, and that of an oxide of Al and Ti 1.5 eV too high. So a change in the barrier for electrons between insulators was no better than predicting none.", "caveats": ["By our own rule, a cell is partly crystallised if its cations' strongest Bragg peak is over half a perfect crystal's. Glassy ones have 0.15 to 0.4 of it, and some lie between.", "The hybrid's gaps of these glasses can miss those of real films by about 2 eV either way. Silica's is 9.9 eV against a measured 8.9 (Afanas'ev and Stesmans, 2000), and MgO's barriers on GaN are 2.3 eV for holes and 0.1 for electrons, against a measured 1.2 and 2.8 (Supardan and colleagues, 2019)."], "quench_ps": 13.8, "partly_crystallised": false, "density_g_cm3": 2.545, "optical_permittivity_zz": 3.723, "gap_ev": {"r2scan": 2.481, "hse06": 3.536, "dielectric_dependent_pbe0": 4.463, "dielectric_dependent_pbe0_with_vibrations": 4.107}, "cations": {"B": {"anions_around": 2.889, "median_bond_angstrom": 1.387}, "Ti": {"anions_around": 5.037, "median_bond_angstrom": 1.927}}, "largest_force_left_ev_angstrom": 0.039, "structure_from_learned_potential": {"lattice_angstrom": [[12.109, 0.0, 0.0], [0.0, 12.109, 0.0], [0.0, 0.0, 12.109]], "sites_fractional": [["B", 0.8951, 0.9388, 0.0096], ["N", 0.6709, 0.0871, 0.0841], ["B", 0.7366, 0.8526, 0.1194], ["O", 0.956, 0.5475, 0.0577], ["O", 0.5292, 0.5041, 0.7745], ["O", 0.8234, 0.0946, 0.5649], ["O", 0.2917, 0.3517, 0.5118], ["Ti", 0.3707, 0.7658, 0.3345], ["O", 0.3532, 0.5649, 0.595], ["B", 0.7774, 0.9468, 0.3095], ["N", 0.9571, 0.8729, 0.9339], ["O", 0.598, 0.4692, 0.0227], ["N", 0.7348, 0.6804, 0.9699], ["N", 0.3164, 0.719, 0.9878], ["Ti", 0.8906, 0.7687, 0.3017], ["O", 0.2902, 0.9477, 0.0827], ["O", 0.2625, 0.8773, 0.2972], ["O", 0.4553, 0.1828, 0.2255], ["O", 0.6953, 0.4262, 0.3916], ["O", 0.8616, 0.9268, 0.3891], ["O", 0.8165, 0.2613, 0.1555], ["O", 0.9971, 0.4887, 0.6943], ["O", 0.2192, 0.1803, 0.5204], ["O", 0.9468, 0.7117, 0.1745], ["O", 0.1782, 0.6935, 0.1986], ["B", 0.2409, 0.6556, 0.9187], ["Ti", 0.5694, 0.7928, 0.4993], ["O", 0.1633, 0.0211, 0.6316], ["B", 0.2292, 0.9777, 0.3455], ["Ti", 0.5748, 0.2205, 0.7209], ["Ti", 0.715, 0.42, 0.5462], ["O", 0.5179, 0.6786, 0.3899], ["Ti", 0.1246, 0.6406, 0.3431], ["O", 0.824, 0.6377, 0.3242], ["O", 0.4589, 0.149, 0.8244], ["O", 0.1134, 0.8025, 0.0391], ["Ti", 0.3653, 0.0591, 0.1581], ["Ti", 0.0755, 0.649, 0.0919], ["O", 0.9061, 0.4133, 0.2877], ["O", 0.3837, 0.1375, 0.0172], ["O", 0.7553, 0.7969, 0.7611], ["B", 0.4272, 0.7151, 0.9751], ["B", 0.6417, 0.4963, 0.1251], ["O", 0.9113, 0.6456, 0.8577], ["Ti", 0.6256, 0.4472, 0.8743], ["O", 0.5578, 0.9427, 0.5476], ["N", 0.7891, 0.8688, 0.2227], ["N", 0.1959, 0.9831, 0.4576], ["Ti", 0.7733, 0.3167, 0.2876], ["O", 0.0269, 0.7401, 0.3837], ["B", 0.4777, 0.97, 0.4753], ["O", 0.798, 0.2046, 0.916], ["O", 0.9135, 0.036, 0.0585], ["O", 0.8914, 0.6795, 0.6355], ["B", 0.9745, 0.758, 0.6313], ["Ti", 0.032, 0.4228, 0.5568], ["Ti", 0.3911, 0.2098, 0.4947], ["Ti", 0.9158, 0.987, 0.5245], ["Ti", 0.8295, 0.7765, 0.8891], ["B", 0.0716, 0.8445, 0.9388], ["N", 0.1235, 0.5014, 0.4425], ["O", 0.263, 0.8492, 0.6156], ["Ti", 0.821, 0.555, 0.9846], ["Ti", 0.1944, 0.7734, 0.7301], ["B", 0.1416, 0.0784, 0.5257], ["O", 0.0774, 0.7205, 0.6569], ["O", 0.4296, 0.0683, 0.4559], ["O", 0.4475, 0.8749, 0.4146], ["O", 0.4033, 0.4896, 0.3715], ["N", 0.6267, 0.2986, 0.847], ["O", 0.0628, 0.5365, 0.2361], ["O", 0.6857, 0.1305, 0.7676], ["N", 0.0206, 0.1014, 0.5036], ["O", 0.155, 0.6024, 0.9699], ["N", 0.5642, 0.7114, 0.6306], ["O", 0.4512, 0.223, 0.622], ["O", 0.5677, 0.5011, 0.5299], ["O", 0.4765, 0.2864, 0.3942], ["O", 0.1299, 0.33, 0.6235], ["Ti", 0.9052, 0.2123, 0.5083], ["N", 0.2368, 0.077, 0.2729], ["Ti", 0.7265, 0.712, 0.6391], ["Ti", 0.6023, 0.086, 0.2115], ["Ti", 0.2662, 0.808, 0.1184], ["O", 0.7435, 0.548, 0.6487], ["O", 0.5769, 0.5094, 0.2171], ["Ti", 0.4976, 0.5718, 0.6436], ["Ti", 0.8856, 0.5497, 0.2132], ["O", 0.6956, 0.0219, 0.3184], ["O", 0.0203, 0.3146, 0.4443], ["O", 0.2552, 0.6569, 0.8055], ["O", 0.2701, 0.6611, 0.3998], ["O", 0.8691, 0.3688, 0.5641], ["O", 0.6543, 0.308, 0.6137], ["O", 0.7197, 0.7804, 0.5064], ["O", 0.6431, 0.7929, 0.1063], ["O", 0.8278, 0.2198, 0.3802], ["B", 0.2131, 0.9399, 0.5691], ["B", 0.4232, 0.1417, 0.921], ["O", 0.9517, 0.8644, 0.6076], ["N", 0.7607, 0.5099, 0.1298], ["Ti", 0.8775, 0.5521, 0.7393], ["N", 0.5317, 0.7078, 0.9614], ["B", 0.6316, 0.7276, 0.0124], ["O", 0.1387, 0.847, 0.8474], ["B", 0.7097, 0.2081, 0.8495], ["B", 0.1887, 0.1782, 0.2707], ["Ti", 0.2936, 0.5108, 0.4708], ["B", 0.2069, 0.2881, 0.5538], ["N", 0.1471, 0.2786, 0.2631], ["O", 0.3931, 0.7488, 0.1949], ["O", 0.4829, 0.9829, 0.1905], ["O", 0.7881, 0.8862, 0.0193], ["B", 0.5148, 0.2461, 0.2976], ["Ti", 0.064, 0.3928, 0.3192], ["O", 0.782, 0.4738, 0.8549], ["Ti", 0.5482, 0.526, 0.3666], ["Ti", 0.8038, 0.1477, 0.0578], ["O", 0.6258, 0.2466, 0.2702]]}, "structure_after_r2scan": {"lattice_angstrom": [[12.112, 0.086, 0.184], [0.086, 11.952, 0.27], [0.184, 0.27, 11.923]], "sites_fractional": [["B", 0.8898, 0.9253, 0.0091], ["N", 0.6791, 0.0963, 0.0762], ["B", 0.7275, 0.8474, 0.1271], ["O", 0.9439, 0.5581, 0.0673], ["O", 0.5265, 0.4997, 0.7821], ["O", 0.8242, 0.0922, 0.5665], ["O", 0.294, 0.3526, 0.5201], ["Ti", 0.3735, 0.7673, 0.3326], ["O", 0.3481, 0.5686, 0.6043], ["B", 0.7727, 0.9546, 0.3105], ["N", 0.9522, 0.8593, 0.9329], ["O", 0.6193, 0.4586, 0.0275], ["N", 0.7325, 0.6691, 0.9873], ["N", 0.3155, 0.7232, 0.9887], ["Ti", 0.8811, 0.7738, 0.3123], ["O", 0.2997, 0.9586, 0.0761], ["O", 0.2652, 0.8826, 0.2903], ["O", 0.4597, 0.1981, 0.2151], ["O", 0.6939, 0.431, 0.3905], ["O", 0.8614, 0.9352, 0.3841], ["O", 0.8376, 0.2561, 0.149], ["O", 0.9931, 0.4755, 0.7045], ["O", 0.2217, 0.1797, 0.5166], ["O", 0.9402, 0.7237, 0.1818], ["O", 0.1721, 0.7063, 0.2032], ["B", 0.2408, 0.6594, 0.9249], ["Ti", 0.5689, 0.794, 0.4949], ["O", 0.1626, 0.0147, 0.6298], ["B", 0.2332, 0.9829, 0.3392], ["Ti", 0.5819, 0.2048, 0.7133], ["Ti", 0.7153, 0.4193, 0.5424], ["O", 0.5179, 0.6786, 0.3898], ["Ti", 0.1206, 0.6517, 0.3513], ["O", 0.822, 0.6364, 0.3379], ["O", 0.4643, 0.1241, 0.8141], ["O", 0.115, 0.8162, 0.0386], ["Ti", 0.3697, 0.0707, 0.1493], ["Ti", 0.0684, 0.6592, 0.1002], ["O", 0.9138, 0.4127, 0.2907], ["O", 0.3864, 0.1579, 0.0072], ["O", 0.7491, 0.7868, 0.7642], ["B", 0.4266, 0.7149, 0.9791], ["B", 0.6425, 0.4837, 0.1375], ["O", 0.9029, 0.6348, 0.8594], ["Ti", 0.6243, 0.4324, 0.8758], ["O", 0.5528, 0.9444, 0.5415], ["N", 0.7745, 0.8697, 0.2311], ["N", 0.1989, 0.9846, 0.4526], ["Ti", 0.7808, 0.3228, 0.27], ["O", 0.0188, 0.7481, 0.3934], ["B", 0.4762, 0.974, 0.4652], ["O", 0.8081, 0.2048, 0.903], ["O", 0.9131, 0.0227, 0.0534], ["O", 0.8908, 0.6744, 0.6319], ["B", 0.9748, 0.7522, 0.6308], ["Ti", 0.0319, 0.4182, 0.5645], ["Ti", 0.3958, 0.2154, 0.487], ["Ti", 0.9182, 0.9869, 0.5217], ["Ti", 0.8252, 0.7653, 0.8916], ["B", 0.0695, 0.8453, 0.9342], ["N", 0.1222, 0.5056, 0.4505], ["O", 0.2676, 0.8427, 0.6096], ["Ti", 0.8079, 0.5372, 0.9983], ["Ti", 0.193, 0.7675, 0.7264], ["B", 0.1434, 0.0778, 0.5217], ["O", 0.0773, 0.7112, 0.6564], ["O", 0.4317, 0.0753, 0.4391], ["O", 0.4483, 0.8788, 0.4071], ["O", 0.3951, 0.498, 0.3751], ["N", 0.6255, 0.2844, 0.8418], ["O", 0.0599, 0.5489, 0.2424], ["O", 0.6953, 0.1179, 0.7672], ["N", 0.022, 0.1011, 0.4983], ["O", 0.1514, 0.6101, 0.98], ["N", 0.5617, 0.7097, 0.6299], ["O", 0.4597, 0.214, 0.6131], ["O", 0.5626, 0.4954, 0.5358], ["O", 0.4811, 0.3008, 0.3828], ["O", 0.1293, 0.3209, 0.631], ["Ti", 0.903, 0.2148, 0.5058], ["N", 0.2423, 0.0859, 0.2656], ["Ti", 0.7236, 0.7091, 0.6386], ["Ti", 0.6053, 0.0978, 0.2053], ["Ti", 0.2644, 0.8184, 0.1164], ["O", 0.7396, 0.5456, 0.6482], ["O", 0.565, 0.5062, 0.2176], ["Ti", 0.4921, 0.5699, 0.6486], ["Ti", 0.8833, 0.5535, 0.2239], ["O", 0.6941, 0.0353, 0.3185], ["O", 0.0268, 0.3153, 0.448], ["O", 0.2583, 0.6544, 0.8105], ["O", 0.2649, 0.6703, 0.4061], ["O", 0.8691, 0.3692, 0.5643], ["O", 0.6604, 0.296, 0.6061], ["O", 0.7192, 0.7819, 0.5011], ["O", 0.6355, 0.786, 0.1179], ["O", 0.8284, 0.2265, 0.3781], ["B", 0.2151, 0.9367, 0.565], ["B", 0.4265, 0.1392, 0.9108], ["O", 0.9523, 0.8621, 0.6115], ["N", 0.7601, 0.4864, 0.1555], ["Ti", 0.8722, 0.5447, 0.7415], ["N", 0.5319, 0.7034, 0.9696], ["B", 0.6273, 0.7203, 0.0255], ["O", 0.1356, 0.8473, 0.8391], ["B", 0.7154, 0.1986, 0.8442], ["B", 0.1971, 0.1902, 0.2675], ["Ti", 0.2893, 0.5162, 0.4802], ["B", 0.2084, 0.284, 0.5584], ["N", 0.1615, 0.295, 0.2589], ["O", 0.3904, 0.7487, 0.1908], ["O", 0.4883, 0.9948, 0.1858], ["O", 0.7821, 0.877, 0.0234], ["B", 0.5188, 0.2619, 0.2834], ["Ti", 0.0704, 0.3992, 0.3221], ["O", 0.7766, 0.4646, 0.858], ["Ti", 0.5429, 0.5229, 0.3712], ["Ti", 0.8163, 0.1468, 0.0485], ["O", 0.6304, 0.2619, 0.252]]}, "run_times": ["r²SCAN and HSE06 on the channel's crystal in our DFT code (4 atoms): 11 s on 16 vCPUs (Intel Xeon).", "melt, quench and vibrations of the glass with PET-MAD, 6 runs (119 atoms): 1,343 to 1,456 s each on 4 vCPUs (Intel Xeon).", "r²SCAN relaxation of the glass in our DFT code, 6 runs (119 atoms): 259 to 943 s each on 16 vCPUs (AMD EPYC, Intel Xeon).", "levels of the glass in our DFT code, once with HSE06 and twice with dielectric-dependent PBE0, 6 runs (119 atoms): 403 to 967 s each on 16 vCPUs (AMD EPYC, Intel Xeon).", "melt and quench of the insulator on the channel with PET-MAD, 10 runs (300 atoms): 793 to 1,787 s each on 16 vCPUs (AMD EPYC, Intel Xeon).", "r²SCAN relaxation of the stack in our DFT code, 10 runs (390 atoms): 435 to 872 s each on 16 vCPUs (AMD EPYC, Intel Xeon)."]}